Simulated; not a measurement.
{"formula": "HfV3Ga2N2", "space_group": "P3m1", "property": "altermagnetism and spin splitting", "method": {"name": "r²SCAN", "program": "dft", "known_error": "Its classing of a given order agreed with a second analysis for all 137 antiferromagnets in our tests, so it is as sure as the calculated order and structure."}, "notes": ["The values leave out spin–orbit coupling.", "The remaining notes are on the crystal's structure and ground state.", "r²SCAN can give a metal moments that are too large, or that the real one lacks, and can choose the wrong order."], "caution": "The crystal's structure or ground state is in some doubt; see the notes after the results.", "structure": {"cell": {"a": 2.998, "c": 13.005}, "sites": [["Hf", "1a", 0, 0, 0], ["V", "1a", 0, 0, 0.3346], ["V", "1b", "1/3", "2/3", 0.4933], ["V", "1b", "1/3", "2/3", 0.8139], ["Ga", "1a", 0, 0, 0.6533], ["Ga", "1b", "1/3", "2/3", 0.1764], ["N", "1c", "2/3", "1/3", 0.4138], ["N", "1c", "2/3", "1/3", 0.8952]], "relaxed_in": "r²SCAN", "starting_structure": "a calculated one from the Open Quantum Materials Database"}, "values": {"is_altermagnet": false, "largest_spin_moment_within_a_sphere_μB": 1.02}, "ground_state": {"method": "r²SCAN", "program": "dft", "energy_above_hull_meV_per_atom": 106, "magnetic_order": "antiferromagnetic", "kind_of_order_is_decided_in_this_method": false}, "notes_on_the_results": {"notes": ["In the calculated order, spins are opposed in 2/3 of the V2–V2 pairs at 3.00 Å and in 2/3 of the V3–V3 pairs at 3.00 Å. An element's sites are numbered as they come in the structure. The real crystal's pattern can be another.", "It isn't an altermagnet, since a translation takes one spin's atoms to the other's, which makes the two spins' bands the same at every k-point. None of the orders that were searched is one.", "The remaining notes are on the crystal's structure and ground state.", "The magnetic order is undecided, since the lowest states are too close to rank with confidence.", "In its magnetic order, a distortion shifts atoms by up to 0.01 Å, which is averaged out in the structure that is given."]}}